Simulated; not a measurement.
{"formula": "MgSb", "space_group": "Pbca", "property": "large polarons", "method": {"name": "r²SCAN+rVV10, by Fröhlich's model and Feynman's solution of it, from the band masses, the Born charges and the vibrations at Γ, with the response to a field in r²SCAN", "program": "dft", "known_error": "In our tests on six simple semiconductors and halides, the electrons' coupling lay within 20% of the value that follows from measurements in five (listed by Devreese, arXiv:cond-mat/0004497) and was half of it in CuCl (whose measured phonon we took from memory), and holes, edges of d or f bands and compounds of Pb, Bi or Po weren't tested."}, "notes": ["Spin–orbit coupling is left out. Where an edge is made of the levels of Sb, other than s levels, it can change that carrier's mass severalfold, and the other values change with the mass.", "Masses are in electron masses, at the polar phonons' energy from each band edge, and α is the Fröhlich coupling. The model leaves out short-range forces, which can trap a carrier whatever its α.", "Here k is in the reciprocal vectors of the cell that is given.", "The remaining notes are on the crystal's structure and ground state.", "Without spin–orbit coupling, a narrow gap in r²SCAN+rVV10 of a compound of Sb, Te, Hg or Tl can be too wide as well as too narrow."], "caution": "Some of these results are doubtful; see the notes after them.", "structure": {"cell": {"a": 6.295, "b": 8.444, "c": 8.501}, "sites": [["Mg", "8c", 0.0302, 0.1227, 0.1439], ["Sb", "8c", 0.1534, 0.5742, 0.9016]], "relaxed_in": "r²SCAN+rVV10", "starting_structure": "a guess, made by putting other elements into another crystal's structure, and relaxing or resizing it with learned potentials"}, "values": {"electron_frohlich_coupling": 0.404, "electron_polaron_binding_meV": 9.0, "electron_polaron_mass_m_e": 0.35, "hole_frohlich_coupling": 0.578, "hole_polaron_binding_meV": 13, "hole_polaron_mass_m_e": 0.69, "mean_longitudinal_polar_phonon_meV": 22}, "ground_state": {"method": "r²SCAN+rVV10", "program": "dft", "energy_above_hull_meV_per_atom": 44, "magnetic_order": "none"}, "notes_on_the_results": {"notes": ["ε∞ is 12.38 and ε₀ is 18.4, and 1/ε∞ − 1/ε₀, as a mean over directions, is 0.0267. The longitudinal polar modes that screen most lie between 7 and 35 meV. One mean stands for them only roughly.", "Electrons, at a point near k = (0.27, 0.27, 0.11): the conductivity mass is 0.33, and α uses ⟨√m⟩² = 0.34. Summed over the polar modes, α is 0.40, and with a mean phonon of 22 meV the length √(ħ/2mω) is 22.6 Å. The polaron is bound by 9.0 meV, and its mass is 0.35.", "Holes, at the zone-boundary point k = (0.5, 0, 0): the conductivity mass is 0.61, and α uses ⟨√m⟩² = 0.68, over 2 bands. Summed over the polar modes, α is 0.58, and with a mean phonon of 22 meV the length √(ħ/2mω) is 16.0 Å. The polaron is bound by 12.8 meV, and its mass is 0.69. With the band's anisotropy, the coupling is taken to add to the polaron's mass as α = 0.67 would in a round band. By direction and band, the masses run from about 0.31 to 1.8 or more, so one mass stands for them only roughly.", "With so narrow a calculated gap, ε∞ and a light band's mass can be far off, and the polarons' values with them."]}, "run_times": {"this_property": ["r²SCAN+rVV10 finite-difference Γ-point phonons with their ground state (16 atoms, 54 k-points): 2.1 min on 16 vCPUs (Intel Xeon).", "r²SCAN DFPT permittivity and Born charges with their ground state (16 atoms, 54 k-points, 250-point k-mesh for the density and further k-points of its own for the field's response): 4.5 min on 16 vCPUs (Intel Xeon).", "r²SCAN+rVV10 single point with band energies, 2 runs (16 atoms, 24 k-points): 11 s (bands at 56 k-points) and 38 s (bands at 393 k-points) on 16 vCPUs.", "r²SCAN+rVV10 single point with band energies, 2 runs (16 atoms, 24 k-points): 9 s (bands at 1 k-point) and 10 s (bands at 7 k-points) on 4 vCPUs (Intel Xeon).", "Together these used 2.0 vCPU-hours."]}}